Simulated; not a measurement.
{"formula": "InSe", "space_group": "P6_3/mmc", "property": "point defect", "of": {"defect": "N on Se's site"}, "method": {"name": "HSE06 supercell at one k-point, with the atoms held where r²SCAN+rVV10 left them after a search in PBEsol, and corrected for its size", "program": "VASP 6.6.1, with our DFT code for the band gap and the permittivities, and pydefect 0.10.1 for the correction", "known_error": "Only two deep acceptors' levels were checked, which were 0.06 and 0.13 eV deeper than measured."}, "notes": ["Charges from +1 to −1 were calculated, in a supercell of 56 atoms whose images lie 10.6 Å apart. There, at one mean-value k-point, away from Γ, VASP relaxed seven defect structures with PBEsol, and then, with r²SCAN+rVV10, the best at each charge that the defect held. A relaxation stops, often at its first step in the second functional, once it is predicted to gain under 4 meV more in the first or 8 meV in the second, and that gain is counted. One that runs out of steps may have up to 50 meV left. The size correction (after Kumagai and Oba) uses a static permittivity of 7.4 to 10.5 by axis.", "Only the nearest neighbours are listed, so longer bonds may be left out."], "caution": "Some of these results are doubtful; see the notes after them.", "structure": {"cell": {"a": 4.017, "c": 16.931}, "sites": [["In", "4f", "1/3", "2/3", 0.1677], ["Se", "4f", "1/3", "2/3", 0.5928]], "relaxed_in": "r²SCAN+rVV10", "starting_structure": "a calculated one from the Materials Project"}, "values": {"host_band_gap_eV": 1.2, "stable_charges": [0, -1], "transition_levels": [{"charges": "0/-1", "above_valence_band_eV": 0.49, "below_conduction_band_eV": 0.71}]}, "ground_state": {"method": "r²SCAN+rVV10", "program": "our DFT code", "energy_above_hull_meV_per_atom": 0, "magnetic_order": "none"}, "notes_on_the_results": {"notes": ["VASP then ran HSE06 on two of the defect's structures and on the perfect cell, with the atoms held. Those are the states that were stable in r²SCAN or might become so, and the hybrid hasn't tested any other charge. The valence-band top is the perfect cell's highest level, moved by r²SCAN's step from its k-point to the true top, and the gap of 1.2 eV is HSE06's by our DFT code.", "As the Fermi level rises through the gap, the defect's charge goes from 0 to −1. (0/−1) lies 0.49 eV above the valence-band top and 0.71 eV below the conduction-band bottom. No positive state was found to be stable in the gap.", "Counting from the valence-band top, the study from r²SCAN+rVV10's energies, in the same gap, has (0/−1) at 0.40 eV.", "At a charge of −1, it has 3 In at 2.14 Å, where Se had 3 In at 2.64 Å, and lies 0.4 Å off the site. At a charge of 0, with one unpaired electron and 68% of the atoms' spin on one N, it has 3 In at 2.16 Å, where Se had 3 In at 2.64 Å, and lies 0.7 Å off the site.", "At a charge of +1 at least one starting structure didn't settle, or rearranged the whole cell, and is left out.", "The remaining notes are on the crystal's structure and ground state.", "At its size, the gap in r²SCAN+rVV10 is typically 20 to 40% too narrow, by our tests, and can be under half the real one."]}, "run_times": {"this_property": ["Our DFT code, r²SCAN single point, 2 runs (8 atoms): 5 s (72 k-points) and 9 s (243 k-points) on 4 vCPUs (Intel Xeon 6975P-C).", "Our DFT code, r²SCAN single point with band energies, 3 runs (8 atoms): from 6 s (98 k-points, bands at 4 k-points) to 9 s (128 k-points, bands at 78 k-points) on 4 vCPUs, summing to 23 s.", "Our DFT code, HSE06 single point (8 atoms, 98 k-points): 26 s on 16 vCPUs (AMD EPYC).", "Our DFT code, r²SCAN DFPT Γ-point phonons, permittivity and Born charges with their ground state (8 atoms, 128 k-points, 128-point k-mesh for the density and further k-points of its own for the field's response): 24 s on 16 vCPUs (AMD EPYC).", "pydefect, finite-size charge corrections, 7 runs: 2 to 3 s each on 4 vCPUs (AMD EPYC), summing to 17 s.", "Its runs, timed or not, include those on the perfect crystal, and the semilocal search for the defect's structures."]}}